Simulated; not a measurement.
{"formula": "Hf2Pd2AlBi", "space_group": "I-42d", "property": "Seebeck coefficient against doping and temperature", "of": {"carriers": "holes"}, "method": {"name": "Boltzmann equation at a constant relaxation time, on HSE06's bands with spin–orbit coupling, as our own script fitted them to its levels and r²SCAN's", "program": "The DFT code and BoltzTraP2 26.3.1", "known_error": "In our tests on 16 doped crystals with gaps under 1 eV in r²SCAN, it missed 66 measured coefficients by 20 μV/K in the median, and nine in ten by under 70."}, "notes": ["BoltzTraP2 interpolated the bands from 209 k-points that symmetry leaves distinct, and misses further points near the edges by about 5 meV.", "In an intermetallic compound of a transition metal, HSE06 can make the gap far too wide.", "The undoped values hang on the gap, and the coefficient above all on the assumption that electrons and holes have the same relaxation time. At 300 K they hold only for a perfect crystal, since a real one's defects can outnumber so few carriers. At 300 K the coefficient can be tens of μV/K off, since the sums count no state over 18 kT from the Fermi level.", "Each mass is that of one parabolic band with as many holes and the same conductivity or Seebeck coefficient. Those are of the holes alone, and count the undoped crystal's own among them.", "The values without an axis are for grains of all orientations side by side.", "While one sign of carrier conducts, the coefficient depends on how the relaxation time changes with energy, and not on its length. The second set of values has scattering in proportion to the density of states, which in doped crystals missed measurements by more, nearly always falling short, and sometimes had the wrong sign.", "The highest power factor is sought among the dopings of 10¹⁷ to 10²¹ per cm³ that give the coefficient the carriers' own sign, and leave the Fermi level within 0.5 eV of the gap.", "Doping only moves the Fermi level in the static crystal's bands, which is crude at 10²¹ per cm³. Phonon drag and polarons are left out, and whether the crystal can be so doped or so heated isn't calculated.", "The remaining notes are on the crystal's structure and ground state.", "Without spin–orbit coupling, the gap in r²SCAN of a compound of Pb, Bi or Po can be far wider than the real one, as it is in PbTe and Bi₂Te₃."], "caution": "Some of these results are doubtful; see the notes after them.", "values": {"net_doping_per_cm3": [1e+18, 1e+19, 1e+20, 1e+21], "seebeck_coefficient_microvolt_per_K": {"300 K": [603, 406, 216, 64], "600 K": [364, 485, 294, 114], "900 K": [-79, 204, 331, 149]}, "seebeck_coefficient_with_scattering_by_density_of_states_microvolt_per_K": {"300 K": [554, 358, 174, 38], "600 K": [-147, 414, 248, 70], "900 K": [-268, -114, 263, 99]}, "seebeck_coefficient_by_axis_microvolt_per_K": {"a": {"300 K": [605, 408, 218, 65], "600 K": [326, 486, 296, 116], "900 K": [-103, 181, 332, 150]}, "c": {"300 K": [599, 402, 212, 63], "600 K": [455, 483, 291, 111], "900 K": [-13, 258, 329, 145]}}, "conductivity_over_relaxation_time_1e18_per_ohm_m_s": {"300 K": [0.031, 0.31, 3.0, 30], "600 K": [0.045, 0.3, 3.0, 28], "900 K": [0.45, 0.49, 2.7, 24]}, "conductivity_over_relaxation_time_by_axis_1e18_per_ohm_m_s": {"a": {"300 K": [0.03, 0.3, 3.0, 31], "600 K": [0.048, 0.3, 3.0, 28], "900 K": [0.5, 0.52, 2.8, 25]}, "c": {"300 K": [0.031, 0.31, 3.1, 29], "600 K": [0.041, 0.29, 2.9, 27], "900 K": [0.37, 0.44, 2.6, 23]}}, "undoped_seebeck_coefficient_microvolt_per_K": {"300 K": -275, "600 K": -143, "900 K": -113}, "undoped_seebeck_coefficient_with_scattering_by_density_of_states_microvolt_per_K": {"300 K": -859, "600 K": -418, "900 K": -277}, "undoped_seebeck_coefficient_by_axis_microvolt_per_K": {"a": {"300 K": -403, "600 K": -187, "900 K": -136}, "c": {"300 K": 224, "600 K": -8, "900 K": -50}}, "undoped_conductivity_over_relaxation_time_1e18_per_ohm_m_s": {"300 K": 6e-05, "600 K": 0.04, "900 K": 0.46}, "undoped_conductivity_over_relaxation_time_by_axis_1e18_per_ohm_m_s": {"a": {"300 K": 7.1e-05, "600 K": 0.045, "900 K": 0.51}, "c": {"300 K": 3.6e-05, "600 K": 0.029, "900 K": 0.37}}, "undoped_carriers_of_each_sign_per_cm3": {"300 K": 660000000000000.0, "600 K": 4.7e+17, "900 K": 6.1e+18}, "fermi_level_below_the_valence_band_top_eV": {"300 K": [-0.12, -0.06, 0.01, 0.15], "600 K": [-0.28, -0.17, -0.04, 0.13], "900 K": [-0.34, -0.28, -0.12, 0.1]}, "conductivity_mass_in_electron_masses": {"300 K": [0.92, 0.92, 0.93, 0.94], "600 K": [0.95, 0.95, 0.95, 1.0], "900 K": [1.0, 1.0, 1.1, 1.2]}, "seebeck_mass_in_electron_masses": {"300 K": [2.3, 2.3, 2.4, 2.2], "600 K": [2.3, 2.3, 2.3, 2.1], "900 K": [2.1, 2.1, 2.1, 2.0]}, "highest_power_factor_over_relaxation_time_1e10_W_per_m_K2_s": {"300 K": 17, "600 K": 39, "900 K": 55}, "doping_at_that_power_factor_per_cm3": {"300 K": 3e+20, "600 K": 6e+20, "900 K": 7e+20}, "seebeck_coefficient_at_that_power_factor_microvolt_per_K": {"300 K": 137, "600 K": 155, "900 K": 173}, "gap_of_these_bands_eV": 0.56}, "structure": {"cell": {"a": 6.312, "c": 12.596}, "sites": [["Hf", "8c", 0, 0, 0.2441], ["Pd", "8d", 0.2341, 0.25, 0.125], ["Al", "4a", 0, 0, 0], ["Bi", "4b", 0, 0, 0.5]], "relaxed_in": "r²SCAN", "starting_structure": "a calculated one from the Open Quantum Materials Database"}, "ground_state": {"method": "r²SCAN", "program": "dft", "energy_above_hull_meV_per_atom": 16, "magnetic_order": "none"}, "notes_on_the_results": {"notes": ["The bands are r²SCAN's, corrected by a fit to HSE06's own levels at 35 k-points. Near the edges the fit misses a point that is left out of it by about 3 meV, on average.", "The bands have a gap of 0.56 eV, against a gap of 0.46 eV in r²SCAN with spin–orbit coupling. HSE06 was made self-consistent on a thin k-mesh, which can widen a narrow gap by about 0.05 eV.", "Within 0.3 eV of their top, the valence bands have maxima at Γ (one valley) and at Γ (one valley, shared by 2 bands, 0.03 eV lower).", "The undoped crystal's own electrons and holes change the coefficient by 10 μV/K or more up to 10¹⁸ per cm³ at 600 K and up to 10¹⁹ at 900 K, and the second set's often at heavier doping and lower temperature too. Those values, of which some even have their sign reversed, hang on the gap, and on giving electrons and holes the same relaxation time."]}, "run_times": {"this_property": ["r²SCAN+SOC single point with band energies, 7 runs (12 atoms, 75 k-points): from 25 s (bands at 5 k-points) to 1.9 min (bands at 63 k-points) on 16 vCPUs (Intel Xeon), summing to 7.3 min.", "Gaussian-process model of a hybrid's correction to the bands, 3 runs: 2 to 3 s each on 4 vCPUs (AMD EPYC), summing to 8 s.", "HSE06+SOC single point with band energies, 4 runs (12 atoms, 16 k-points, light settings): from 85 s to 3.0 min (both of those: bands at 9 k-points) on 32 vCPUs, summing to 9.2 min.", "BoltzTraP2, band interpolation and Boltzmann transport (12 atoms, 20 bands, 209 irreducible k-points): 12 s on 4 vCPUs (AMD EPYC).", "BoltzTraP2, band interpolation and search for valleys (12 atoms, 20 bands, 209 irreducible k-points): 9 s on 4 vCPUs (AMD EPYC).", "Together these used 6.9 vCPU-hours."]}}